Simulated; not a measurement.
{"formula": "Ag2MgSiSe3S", "space_group": "Cm", "property": "point defect", "of": {"defect": "Li on Mg's site"}, "method": {"name": "r²SCAN supercell at one k-point, searched from several starting structures in PBEsol, corrected for its size, and set against HSE06's band edges", "program": "VASP 6.6.1, with our DFT code for the band edges and the permittivity, and pydefect 0.10.1 for the correction", "known_error": "Twenty-four acceptors' levels were 0.26 eV from measured ones on average, and mostly too deep; formation energies were 0.5 eV off for Schottky and Frenkel pairs, nearly all in halides, and a like calculation of neutral oxygen vacancies was 0.8 eV off."}, "notes": ["Charges from +1 to −1 were calculated, in a supercell of 48 atoms whose images lie 10.8 Å apart. There, at one mean-value k-point, away from Γ, VASP relaxed seven defect structures with PBEsol, and then, with r²SCAN, the best at each charge that the defect held. A relaxation stops, often at its first step in the second functional, once it is predicted to gain under 4 meV more in the first or 8 meV in the second, and that gain is counted. One that runs out of steps may have up to 50 meV left. The size correction (after Kumagai and Oba) uses a static permittivity of 8.3 to 8.6 by axis.", "Only the nearest neighbours are listed, so longer bonds may be left out.", "The remaining notes are on the crystal's structure and ground state.", "r²SCAN puts Cu's and Ag's filled d levels too high, so such a compound's gap is typically 0.6 to 1.1 eV too narrow, and can close."], "caution": "Some of these results are doubtful; see the notes after them.", "structure": {"cell": {"a": 7.998, "b": 8.095, "c": 7.183, "beta": 123.52}, "sites": [["Ag", "4b", 0, 0.2327, 0], ["Mg", "2a", 0.4898, 0, 0.482], ["Si", "2a", 1.0006, 0, 0.4858], ["Se", "2a", 0.6573, 0, 0.2548], ["Se", "4b", 0.1082, 0.2273, 0.7121], ["S", "2a", 0.1167, 0, 0.2787]], "relaxed_in": "r²SCAN", "starting_structure": "a calculated one from the Open Quantum Materials Database"}, "values": {"stable_charges": null, "transition_levels": null, "formation_energy_with_fermi_level_at_valence_band_top_eV": null, "formation_energy_with_fermi_level_in_mid_gap_eV": null}, "ground_state": {"method": "r²SCAN", "program": "our DFT code", "energy_above_hull_meV_per_atom": 54, "magnetic_order": "none"}, "notes_on_the_results": {"notes": ["The band edges are HSE06's, by our DFT code, 1.9 eV apart. Aligned by the mean electrostatic potential, HSE06's valence-band top lies 0.41 eV below r²SCAN's, and its conduction-band bottom 0.16 eV above r²SCAN's, whose gap is 1.34 eV with the supercell's settings. Unless it is said below, a deep level stays put while those edges move, so its depth changes by that edge's shift.", "The defect's levels aren't settled, since at a charge of +1 the whole cell rearranged. Started from the same rearrangement, the perfect supercell gains nothing that matters in PBEsol, so the rearrangement is the defect's own, and reaches too far for this cell.", "The study goes on without counting those runs of the defect, so none of the numbers below is settled. That leaves no calculated state at a charge of +1, though one there may be stable. It may lie far lower, so any formation energy below may be far too high, and any charge beyond those that were calculated is a guess. As the Fermi level rises through the gap, the defect's charge goes from 0 to −1. (0/−1) is shallow: no deeper state of its hole was found, and a hydrogen-like model with a calculated band mass of 0.86 free-electron masses binds it by roughly 0.16 eV.", "At a charge of −1, it has 1 S at 2.48 Å and 3 Se at 2.57 to 2.61 Å, where Mg had 1 S at 2.49 Å and 3 Se at 2.61 Å.", "Formation energy, not settled: −0.30 eV with the Fermi level in mid-gap (0.49 eV at the valence-band top and −1.25 eV at the conduction-band bottom), under the conditions of growth that favour the defect most, with chemical potentials, counted from the elements at 0 K, of −2.27 eV for Li and −3.01 eV for Mg, in equilibrium with elemental Se, solid Mg₂SiSe₄ from the Materials Project, solid SiSe₂ (structure by analogy) and solid Li₂MgSiSe₄ from Alexandria. Where the energy is below zero, the defect would form until it had moved the Fermi level. These energies put the crystal 54 meV per atom above its competing phases of other formulas, so it is taken as level with them, which narrows the chemical potentials' range or fixes them.", "At a charge of +1 at least one starting structure didn't settle, or rearranged the whole cell, and is left out.", "These further numbers aren't settled. A state at a charge of +1 isn't counted, since the whole cell rearranged, and some of the charge is in a band. If it is counted, then by r²SCAN's own states, at +1 and −1, the uncounted state at a charge of +1 misses being stable by 0.13 eV. A carrier in a wide orbital is counted from its band edge there, and moves with it from r²SCAN to HSE06. The energy of so spread a hole depends on the cell. At its one k-point, the perfect crystal's highest filled level lies 0.11 eV below the valence-band top."]}, "run_times": {"this_property": ["Our DFT code, r²SCAN single point (8 atoms, 60 k-points): 12 s on 4 vCPUs (AMD EPYC).", "Our DFT code, HSE06 single point with band energies (8 atoms, 75 k-points, bands at 1 k-point): 1.7 min on 16 vCPUs (AMD EPYC).", "Our DFT code, r²SCAN single point with band energies (8 atoms, 100 k-points, bands at 4 k-points): 18 s on 4 vCPUs (AMD EPYC).", "Our DFT code, r²SCAN DFPT Γ-point phonons, permittivity and Born charges with their ground state (8 atoms, 128 k-points, further k-points of its own for the field's response): 88 s on 16 vCPUs (AMD EPYC).", "pydefect, finite-size charge corrections, 8 runs: 2 to 3 s each on 4 vCPUs (AMD EPYC), summing to 23 s.", "Its runs, timed or not, include those on the perfect crystal, and any on an element, but not those behind its hull of competing phases."]}}